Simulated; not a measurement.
{"series": "Knocking Br, kicked with any ligands of its own, off bare Si(100), with buckled dimers (p(2×2)), along the normal, after a modification (4 in the cell, or 3.4 per nm²)", "what_changes": "the modifier, and with it the site", "about": "These values are gathered from the members' own records, and the series may have further members that aren't given here. A pair of members is compared in the methods that have both. The methods disagree on it if two put it in opposite orders, each by more than any stated margin, and it's otherwise too close to tell if one is within that margin. Signs are counted likewise. A percentage is null where the mean size is within the margin. Agreement between methods doesn't show that they're right.", "quantities": [{"quantity": "the least kick that takes it off, in eV", "methods_and_checks": ["Molecular dynamics in r²SCAN in VASP, on few k-points, with each threshold found to within 3%. Where surfaces are compared, each has one site, chosen for its few bonds to the host, and beside a foreign atom if any is. It needn't be the easiest site. A group's atoms all get the same velocity, and the threshold for a recoil of just one of them could be quite different. A sample was searched again in other functionals. Three thresholds in r²SCAN were checked against electron-beam damage. A threshold's largest part is the energy to free an atom, which was checked by 24 elements' cohesive energies, without zero-point or spin–orbit terms. In r²SCAN those are a mean of 0.36 eV (6%) off, and the differences between elements 0.51 eV (25%), of which 94% have the right sign. The three thresholds meet the marks that were set beforehand, but those differences miss theirs, of 20%, so a comparison between elemental solids is rough."], "members": [{"member": "added Br: Br from atom 72, with 1 bond to Si", "r²SCAN": 4.74}, {"member": "added HBr: Br from atom 78, with 1 bond to Si", "r²SCAN": 4.88}]}, {"quantity": "the frozen removal energy, in eV", "methods_and_checks": ["In VASP, on few k-points. The energy to take the kicked atoms far away with every atom frozen, theirs and the slab's, as single points on the r²SCAN structure. The slab and the free atoms are each neutral, and each the lowest that a few starting spins led to. The other methods start from r²SCAN's electronic states, and only rVV10 has long-range dispersion. Nothing relaxes, so it's more than a desorption energy. It can't be measured."], "members": [{"member": "added Br: Br from atom 72, with 1 bond to Si", "r²SCAN": 3.62, "r²SCAN+rVV10": 3.75, "PBEsol": 3.8, "RPBE": 3.25, "HSE06": 3.56}, {"member": "added HBr: Br from atom 78, with 1 bond to Si", "r²SCAN": 3.65, "r²SCAN+rVV10": 3.78, "PBEsol": 3.84, "RPBE": 3.33, "HSE06": 3.6}], "agreement": {"margin": 0.1, "all methods": {"on_each_member's_sign": {"agree": 2, "disagree": 0}, "on_each_pair's_order": {"agree": 0, "disagree": 0, "too_close_to_tell": 1}}, "r²SCAN+rVV10 against r²SCAN": {"on_each_member's_sign": {"agree": 2, "disagree": 0}, "on_each_pair's_order": {"agree": 0, "disagree": 0, "too_close_to_tell": 1}, "mean_difference": 0.13, "mean_absolute_difference_as_percent_of_the_mean_size": 3.6, "mean_absolute_difference_in_changes_between_members_as_percent_of_their_mean_size": null}, "PBEsol against r²SCAN": {"on_each_member's_sign": {"agree": 2, "disagree": 0}, "on_each_pair's_order": {"agree": 0, "disagree": 0, "too_close_to_tell": 1}, "mean_difference": 0.185, "mean_absolute_difference_as_percent_of_the_mean_size": 5.1, "mean_absolute_difference_in_changes_between_members_as_percent_of_their_mean_size": null}, "RPBE against r²SCAN": {"on_each_member's_sign": {"agree": 2, "disagree": 0}, "on_each_pair's_order": {"agree": 0, "disagree": 0, "too_close_to_tell": 1}, "mean_difference": -0.345, "mean_absolute_difference_as_percent_of_the_mean_size": 9.5, "mean_absolute_difference_in_changes_between_members_as_percent_of_their_mean_size": null}, "HSE06 against r²SCAN": {"on_each_member's_sign": {"agree": 2, "disagree": 0}, "on_each_pair's_order": {"agree": 0, "disagree": 0, "too_close_to_tell": 1}, "mean_difference": -0.055, "mean_absolute_difference_as_percent_of_the_mean_size": 1.5, "mean_absolute_difference_in_changes_between_members_as_percent_of_their_mean_size": null}}}]}